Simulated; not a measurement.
{"subject": "Segregation of Si in place of Al to the coincidence interface of NiAl(110) with Si-terminated 3C-SiC(111)", "series": ["Guests in place of Al at the coincidence interface of NiAl(110) with Si-terminated 3C-SiC(111), in which the guest changes", "Si in place of Al at the interfaces of NiAl (CsCl type), in which the other material or the faces that meet changes"], "method": "Plane-wave PAW r²SCAN, at a cutoff of 480 eV, with no spin–orbit coupling, zero-point energy or entropy. The periodic cell has 232 sites and one guest for every 1.16 nm² of the interface, 8.1 Å from its images. Its size is fixed, and its second interface, whose atoms are held, is 12.2 Å away across the NiAl. The learned potential PET-MAD proposed forms at the interface from 82 starts. r²SCAN relaxed 7 of those forms, mostly the likeliest to be lowest. The perfect crystal, in a cell of 128 sites, was searched likewise. Throughout, the perfect crystal included, the guest replaces one Al atom. It may prefer another sort of site, which isn't compared here. A guest beside a vacancy wasn't tried, and a large one may lie lower there. Nor was it tried on the sites of the SiC or inside that, where it may lie lower. Relaxations ran to 0.015 eV/Å, looser than the program's default, on 3 k-points with a Gaussian smearing of 0.25 eV. Each energy is a single point on 22 k-points, at a smearing of 0.15 eV, with a search for lower electronic states, extrapolated to no smearing. In those the program solves a few k-points and interpolates to the rest, which isn't its default, and the search's trials take a coarser mesh. The other cells' meshes are about as dense. The other methods are such single points on r²SCAN's lowest structures, scaled to their own volume of NiAl: PBEsol (390 eV, lengths × 0.9993) and RPBE (390 eV, lengths × 1.0186). Neighbours are an element's atoms up to 1.25 times as far as its nearest. A segregation energy is a form's energy less that of the guest's lowest form in the perfect crystal, so a negative one means that the interface binds it. Whether the guest would dissolve or precipitate isn't tested.", "known_errors": "In our tests on 6 cases at interfaces, twice the area moved the lowest segregation energy by 0.04 eV on average (8% of the mean size, and at most 0.11 eV), and the change in the work of separation by 0.07 eV on average (8% of the mean size, and at most 0.18 eV). Harder searches on other potentials found a form over 0.05 eV lower, in the bulk or at the interface, in none of 20 random cases, and on the faces in 4 of 20. None of those tests had a compound wire or SiO2. ", "lab_check": "Too few measurements could be compared to pass or fail our segregation energies at interfaces. Against the only one, a loosely measured enthalpy at Al's interface with Al₂O₃, r²SCAN bound the guest too weakly, by 57% of the measured size.", "clean_interface": {"method": "r²SCAN", "surface_cells_of_wire_and_partner": [10, 14], "angle_between_their_shortest_lattice_vectors_deg": 10.9, "wire_strain_percent": 0, "partner_principal_strains_percent": [1.4, -0.6], "wire_thickness_A": 12.2, "partner_thickness_A": 10.4, "wire_atoms_in_a_full_layer": 20, "wire_atoms_added_at_the_interface": 0, "wires_outer_layers": [{"atoms": 20, "spacing_from_the_partners_first_layer_A": 2.3}], "pairs_across_the_interface": {"Al-C": {"shortest_A": 3.08}, "Al-Si": {"shortest_A": 2.46, "within_2.78_A": {"pairs_per_nm2": 5.2, "mean_A": 2.58}}, "Ni-C": {"shortest_A": 2.21, "within_2.4_A": {"pairs_per_nm2": 0.9, "mean_A": 2.21}}, "Ni-Si": {"shortest_A": 2.33, "within_2.82_A": {"pairs_per_nm2": 11.2, "mean_A": 2.45}}}, "work_of_separation_J_m2": 3.04, "work_of_adhesion_against_a_perfect_face_J_m2": 3.04, "work_of_parting_one_layer_within_the_wire_J_m2": 3.46, "found_by": "learned potentials' searches over translations and the number of the wire's formula units, with the lowest forms relaxed in r²SCAN. The orientation and termination were chosen, and the interface was kept sharp."}, "in_the_perfect_crystal": [{"form": "in place of Al", "r²SCAN": {"site_without_the_guest": {"neighbours": "8 Ni at a mean 2.48 Å and 6 Al at a mean 2.86 Å", "Voronoi_volume_A3": 11.7}, "guest_to_neighbours_A": {"Ni": [2.4, 2.4, 2.4, 2.4, 2.4, 2.4, 2.4, 2.4], "Al": [2.89, 2.89, 2.89, 2.89, 2.89, 2.89]}, "guest_Voronoi_volume_A3": 11.0, "largest_move_of_the_host_A": 0.08, "guest_Bader_charge_e": 0.16}}], "at_the_interface": [{"form": "in place of Al, 1.2 Å from the plane", "such_places_per_nm2": 0.86, "r²SCAN": {"site_without_the_guest": {"neighbours": "6 Ni at a mean 2.53 Å, 1 Si at a mean 2.46 Å and 4 Al at a mean 2.86 Å", "Voronoi_volume_A3": 13.5}, "guest_to_neighbours_A": {"Ni": [2.36, 2.36, 2.49, 2.5, 2.52, 2.54], "Si": [2.39], "Al": [2.82, 2.88, 2.91, 2.95]}, "guest_Voronoi_volume_A3": 12.8, "largest_move_of_the_host_A": 0.13, "guest_Bader_charge_e": -0.13, "segregation_energy_eV": -0.55}}, {"form": "in place of Al, 1.2 Å from the plane (the roomiest site)", "such_places_per_nm2": 0.86, "r²SCAN": {"site_without_the_guest": {"neighbours": "6 Ni at a mean 2.53 Å, 1 Si at a mean 2.47 Å, 4 Al at a mean 2.86 Å and 3 C at a mean 3.55 Å", "Voronoi_volume_A3": 13.5}, "guest_to_neighbours_A": {"Ni": [2.34, 2.39, 2.45, 2.48, 2.59, 2.59], "Si": [2.4], "Al": [2.84, 2.86, 2.91, 2.94]}, "guest_Voronoi_volume_A3": 12.9, "largest_move_of_the_host_A": 0.14, "guest_Bader_charge_e": -0.12, "segregation_energy_eV": -0.49}}, {"form": "in place of Al, 1.2 Å from the plane", "such_places_per_nm2": 0.86, "r²SCAN": {"site_without_the_guest": {"neighbours": "6 Ni at a mean 2.48 Å, 2 Si at a mean 2.90 Å, 4 Al at a mean 2.84 Å and 3 C at a mean 3.63 Å", "Voronoi_volume_A3": 13.1}, "guest_to_neighbours_A": {"Ni": [2.34, 2.36, 2.39, 2.41, 2.45, 2.55], "Si": [2.5], "Al": [2.76, 2.82, 2.92, 2.96]}, "guest_Voronoi_volume_A3": 12.5, "largest_move_of_the_host_A": 0.18, "guest_Bader_charge_e": -0.08, "segregation_energy_eV": -0.27}}, {"form": "in place of Al, 1.2 Å from the plane", "such_places_per_nm2": 0.86, "r²SCAN": {"site_without_the_guest": {"neighbours": "6 Ni at a mean 2.46 Å, 3 Si at a mean 3.00 Å, 4 Al at a mean 2.86 Å and 3 C at a mean 3.54 Å", "Voronoi_volume_A3": 13.1}, "guest_to_neighbours_A": {"Ni": [2.23, 2.26, 2.36, 2.36, 2.38, 2.56], "Al": [2.75, 2.79, 2.93, 2.94], "Si": [2.9, 3.0, 3.37]}, "guest_Voronoi_volume_A3": 12.3, "largest_move_of_the_host_A": 0.15, "guest_Bader_charge_e": 0.27, "segregation_energy_eV": -0.2}}, {"form": "in place of Al, 1.2 Å from the plane", "such_places_per_nm2": 0.86, "r²SCAN": {"site_without_the_guest": {"neighbours": "6 Ni at a mean 2.45 Å, 4 Al at a mean 2.84 Å and 3 Si at a mean 2.99 Å", "Voronoi_volume_A3": 13.0}, "guest_to_neighbours_A": {"Ni": [2.29, 2.32, 2.32, 2.34, 2.34, 2.49], "Al": [2.76, 2.78, 2.85, 2.93], "Si": [2.95, 3.13, 3.17]}, "guest_Voronoi_volume_A3": 12.2, "largest_move_of_the_host_A": 0.15, "guest_Bader_charge_e": 0.18, "segregation_energy_eV": -0.19}}, {"form": "in place of Al, 3.2 Å from the plane (the tightest site)", "such_places_per_nm2": 0.86, "r²SCAN": {"site_without_the_guest": {"neighbours": "8 Ni at a mean 2.46 Å and 6 Al at a mean 2.86 Å", "Voronoi_volume_A3": 11.5}, "guest_to_neighbours_A": {"Ni": [2.35, 2.35, 2.36, 2.38, 2.39, 2.39, 2.41, 2.45], "Al": [2.86, 2.86, 2.88, 2.88, 2.92, 2.92]}, "guest_Voronoi_volume_A3": 10.8, "largest_move_of_the_host_A": 0.08, "guest_Bader_charge_e": 0.23, "segregation_energy_eV": -0.13}}], "lowest_form": {"segregation_energy_eV": {"r²SCAN": -0.55, "PBEsol": -0.46, "RPBE": -0.46}, "agreement": "The methods agree on the sign. In r²SCAN, PBEsol and RPBE the interface binds the guest. They span 0.09 eV, or 16% of the largest."}, "cohesion": {"method": "The cell is parted between its two materials by 13 Å of vacuum, with a dipole correction, and relaxed. The change in the work of separation is the guest's energy on the faces less that in its lowest form at the interface (Rice and Wang's measure), so a positive one strengthens it and a negative one embrittles it. This is ideal brittle parting, with no plasticity, and it matters only as far as the guest gathers there. r²SCAN relaxed 4 of the potential's forms on the faces. The two materials stay joined at the cell's second interface.", "lab_check": "This sort missed its lab check, of the sign of a guest's effect on adhesion. With the guest in the lowest form that counted on either face, r²SCAN (in some cases r²SCAN+rVV10) had the right sign in 12 of 13 cases where it lowers a measured adhesion, and in 6 of 11 where it raises one (3 of 11 before we found values on oxides' faces unsound, and stopped counting them). With the guest kept on the wire's face those were 9 of 13 and 9 of 11. Most of the measurements are loose, and a bare face can be far more reactive than a real one.", "doubts": ["Some of these results are doubtful; see the notes after them."], "with_the_guest_on_the_face_of_the_wire": {"form": "in place of Al, in the outermost plane of the face of NiAl", "r²SCAN": {"site_without_the_guest": {"neighbours": "6 Ni at a mean 2.50 Å and 4 Al at a mean 2.89 Å"}, "guest_to_neighbours_A": {"Ni": [2.38, 2.39, 2.39, 2.39, 2.43, 2.43], "Al": [2.86, 2.86, 2.87, 2.87]}, "largest_move_of_the_host_A": 0.09, "guest_Bader_charge_e": 0.01, "change_in_work_function_eV": 0.02, "segregation_energy_eV": -0.3}, "change_in_work_of_separation_eV_per_guest": {"r²SCAN": 0.24, "PBEsol": 0.22, "RPBE": 0.15}, "at_this_coverage": {"r²SCAN": {"J_m2": 0.03, "percent_of_the_clean_work": 1.1}}, "agreement": "The methods agree on the sign. In r²SCAN, PBEsol and RPBE it raises the work of separation of the interface. They span 0.09 eV, or 38% of the largest."}, "with_the_guest_on_the_face_of_the_other_material": {"form": "1.5 Å beyond the outermost plane of the face of SiC, with one Al site left empty on the other face", "r²SCAN": {"site_without_the_guest": {"neighbours": "6 Ni at a mean 2.51 Å and 4 Al at a mean 2.88 Å"}, "guest_to_neighbours_A": {"C": [2.23], "Si": [2.36, 2.37, 2.37]}, "largest_move_of_the_host_A": 0.12, "guest_Bader_charge_e": 0.18, "change_in_work_function_eV": -0.88, "segregation_energy_eV": 1.15}, "change_in_work_of_separation_eV_per_guest": {"r²SCAN": 1.7, "PBEsol": 1.47, "RPBE": 1.05}, "at_this_coverage": {"r²SCAN": {"J_m2": 0.23, "percent_of_the_clean_work": 7.7}}, "agreement": "The methods agree on the sign. In r²SCAN, PBEsol and RPBE it raises the work of this parting, which isn't the easiest. They span 0.65 eV, or 38% of the largest."}, "notes_on_the_results": {"doubts": ["In r²SCAN, PBEsol and RPBE, on the faces, the cell without the guest is magnetic, and the guest can change its moments."]}}, "structure": {"about": "The lowest form at the interface, relaxed in r²SCAN, in Å, from the guest outwards. The interface is normal to z.", "cell": [[0.0, 8.099, 0.0], [-14.318, 0.0, 0.0], [-0.861, 0.556, 22.527]], "atoms": "Si 0.00 0.00 0.00; Ni 1.42 -0.08 -1.88; Ni -1.37 -0.05 -1.92; Si -0.23 0.11 2.38; Ni 1.33 -2.11 0.03; Ni -1.37 2.09 0.05; Ni 1.51 2.02 -0.02; Ni -1.52 -2.04 -0.05; Al 0.03 1.99 -1.99; Al -2.88 -0.01 -0.06; Al 0.03 -2.09 -2.02; Al 2.95 -0.05 -0.01; C 1.12 -1.05 3.02; C 0.11 1.84 3.01; C -1.95 -0.46 2.94; Si 0.81 -2.77 2.30; Si 2.81 -0.47 2.41; Si 1.79 2.39 2.28; Si -2.24 -2.21 2.23; Si -1.25 2.94 2.32; Al -2.84 1.99 -1.99; Al 0.05 4.01 -0.03; Al 0.06 -0.07 -4.01; Al 2.95 1.93 -2.01; Al -2.86 -2.06 -2.06; Al 2.95 -2.10 -1.93; Si -3.34 0.74 2.34; C 3.16 1.28 3.00; C -0.90 -3.38 2.93; Ni -4.20 2.05 0.23; Ni -1.39 1.97 -4.02; Ni 1.49 1.97 -4.00; Ni 1.51 3.98 -2.04; Ni -4.28 -0.08 -2.08; Ni 1.51 -2.13 -3.99; Ni -1.42 -4.06 -2.06; Ni -1.39 -2.10 -4.05; Ni -4.35 -2.03 -0.02; Ni 4.40 -0.10 -2.00; C -2.94 2.43 3.03; Ni 4.49 1.92 -0.06; Al -2.79 -0.06 -4.05; Al 2.95 3.95 -0.03; Al -2.83 4.03 -0.07; Al 2.91 -0.09 -4.00; Ni 4.43 -2.22 0.17; Si 1.12 -1.04 4.90; Si 0.11 1.85 4.89; Si -1.94 -0.46 4.85; C 2.16 -3.95 2.95; C 4.18 -1.62 3.03; Si 3.87 -3.33 2.34; Si 4.83 1.84 2.25; C -3.96 -2.81 2.91; Al -5.70 -0.10 -0.07; C 1.48 0.70 5.51; C -0.58 -1.62 5.50; Al 0.04 -4.12 -4.04; C -5.04 0.12 2.93; Al 5.85 -0.12 -0.06; C -1.59 1.27 5.50; Si 3.17 1.28 4.87; Si -0.91 -3.36 4.84; Si -5.30 -1.64 2.28; Si -4.31 3.50 2.33; Ni -4.22 1.94 -4.06; Si -2.95 2.43 4.90; Ni -1.36 -0.10 -6.08; Ni 1.50 -0.07 -6.06; Ni -4.27 -4.06 -2.08; Ni 4.37 1.94 -4.04; Ni -4.25 -2.08 -4.10; Ni 4.43 3.93 -2.03; Al -5.61 1.96 -2.02; Ni 4.38 -2.11 -3.98; Al 0.06 1.94 -6.04; Al 0.08 -2.10 -6.04; Al -5.72 -2.10 -2.02; Si 5.86 -1.06 2.40; C 2.49 -2.20 5.52; Al -2.83 -4.12 -4.09; Al 2.96 -4.12 -4.02; Al 5.84 1.92 -2.06; Al 5.84 -2.13 -1.94; C 0.46 3.60 5.50; C -3.65 -1.04 5.45; Si 4.19 -1.62 4.91; Si 2.16 4.16 4.86; Si -3.97 -2.78 4.83; C 6.21 0.70 2.94; Si -6.43 1.29 2.25; Al -5.68 3.98 -0.07; Al 2.92 1.95 -6.02; Si -5.02 0.12 4.83; C 5.22 3.58 2.96; Al -2.78 1.95 -6.11; Al -5.65 -0.08 -4.11; Al 2.93 -2.09 -6.03; Al -2.80 -2.11 -6.11; Al 5.87 3.92 -0.05; Al 5.78 -0.09 -4.08; C 4.54 0.13 5.50; C 3.52 3.02 5.49; Ni -6.99 1.86 -0.02; C -6.03 3.00 2.98; C -2.61 4.18 5.49; Ni -7.07 -0.05 -2.13; Ni 1.50 -4.13 -5.98; Ni -4.22 -0.09 -6.11; C -4.66 1.85 5.48; Ni -1.38 -4.11 -6.08; Ni 4.35 -0.05 -6.08; Ni -7.11 -2.19 0.76; Si 1.48 0.70 7.39; Si -0.57 -1.61 7.40; Si -1.59 1.28 7.39; Si 6.23 0.70 4.85; C -7.04 -2.19 2.96; Si 5.22 3.58 4.86; C -0.22 0.13 8.02; Al 0.11 -0.11 -8.09; Al -5.65 -4.12 -4.14; Si 2.50 -2.19 7.42; Al 5.82 -4.12 -4.09; Si 0.45 3.61 7.39; Si -3.64 -1.02 7.36; C 5.57 -2.77 5.49; Si -6.03 3.00 4.87; Si 6.93 -3.95 2.39; Ni -7.05 3.89 -2.12; Ni 1.52 1.96 -8.05; Ni -1.29 1.90 -8.15; Ni -1.33 -2.17 -8.11; Ni 1.48 -2.11 -8.11; C 2.84 -0.44 8.01; Ni 7.22 -2.08 -4.03; Ni 4.37 -4.14 -6.06; Ni 7.26 1.93 -4.09; Ni -4.23 -4.10 -6.20; Al -5.62 1.96 -6.14; Al -2.76 -0.12 -8.10; C -5.68 -3.35 5.46; C 0.79 -2.76 8.07; C 1.82 2.46 8.00; Al 2.90 -0.05 -8.09; C -2.28 -2.18 8.01; Al -5.69 -2.11 -6.13; Al 5.81 1.96 -6.09; Al 5.78 -2.09 -6.08; C -1.24 3.03 8.01; C -6.72 -0.45 5.46; C -3.29 0.70 7.99; Si 4.54 0.14 7.38; Si 3.53 3.03 7.38; Si -7.05 -2.19 4.87; Si -2.62 4.18 7.38; C 6.58 2.44 5.47; Si -4.66 1.86 7.37; Al 0.10 -4.15 -7.99; Ni 4.35 2.01 -8.06; Ni -4.16 1.92 -8.22; Al 2.91 -4.09 -7.98; Ni 4.30 -2.04 -8.15; Ni -4.24 -2.13 -8.16; Ni 7.23 -0.06 -6.10; C 3.86 -3.35 8.04; C 4.89 1.88 8.00; Al -2.75 -4.17 -8.18; Si 5.56 -2.77 7.39; C -5.35 -1.60 7.96; C -4.32 3.62 7.98; Si -5.69 -3.34 7.36; Al -5.66 -0.07 -8.12; Si -0.24 0.15 9.91; Al 5.76 -0.03 -8.09; Si -6.71 -0.44 7.35; C 5.92 -1.02 7.96; Ni -1.30 -0.28 -10.03; Si 6.59 2.45 7.37; Al 0.18 1.84 -10.08; C -6.36 1.30 7.97; Ni 1.52 -0.08 -10.21; Si 2.88 -0.40 9.91; Si 1.82 2.45 9.88; Ni 7.23 -4.14 -6.18; Si -2.30 -2.18 9.90; Si 0.79 -2.77 10.00; Si -1.28 3.05 9.91; Al 0.09 -2.14 -10.23; Si -3.30 0.70 9.90; Al -2.64 1.82 -10.17; C 1.16 -0.98 10.57; Al 2.95 2.00 -10.08; Al 2.86 -2.03 -10.11; C 0.12 1.88 10.55; C -1.92 -0.44 10.54; Al 5.76 -4.07 -8.14; Al -2.80 -2.20 -10.17; Al -5.65 -4.12 -8.24; Ni 1.52 -4.13 -9.91; Ni -4.18 -0.19 -10.04; Ni -1.07 -4.20 -10.02; Ni 4.31 0.13 -10.04; Ni 7.25 1.97 -8.15; C 3.20 1.33 10.53; Ni 7.17 -2.07 -8.20; C -2.97 2.46 10.42; C -0.94 -3.30 10.60; Si 4.91 1.86 9.88; Si 3.89 -3.34 9.96; Si -5.35 -1.58 9.85; Si -4.32 3.62 9.88; C 4.24 -1.58 10.45; Si 5.93 -1.00 9.85; Ni 4.13 -4.07 -9.99; C -4.99 0.14 10.48; C -4.01 -2.72 10.54; C 2.17 4.17 10.64; C -7.39 4.19 7.99; Al -5.60 1.93 -10.15; Ni -4.06 -4.22 -10.22; Al 5.64 -1.99 -10.15; Si -6.35 1.27 9.88; Al 5.79 2.08 -10.10; Al -5.75 -2.05 -10.17; C 6.28 0.72 10.47; Ni 7.17 0.03 -10.04; C 5.27 3.61 10.57; C -6.01 3.04 10.48; C -7.05 -2.17 10.49; Si -7.37 4.18 9.89; Ni 7.09 -4.03 -10.20"}, "run_times": ["relaxations with the learned potential PET-MAD, which propose the guest's sites, 3 runs (128 to 232 atoms): 57 to 219 s each on 16 vCPUs (AMD EPYC, Intel Xeon).", "r²SCAN relaxation, 11 runs (128 to 232 atoms): 86 to 314 s each on 8 vCPUs (AMD EPYC, Intel Xeon).", "r²SCAN single point, with a search for lower electronic states, in the DFT code, 3 runs (128 to 232 atoms): 30 to 196 s each on one H200.", "r²SCAN single point, with a search for lower electronic states, in the DFT code, 8 runs (128 to 232 atoms): 253 to 763 s each on 16 vCPUs (AMD EPYC).", "PBEsol stresses of the perfect crystal, for its lattice, in the DFT code (2 atoms): 5 s on 16 vCPUs (AMD EPYC).", "PBEsol single point, with a search for lower electronic states, in the DFT code, 2 runs (128 to 232 atoms): 81 to 165 s each on 16 vCPUs (AMD EPYC, Intel Xeon).", "PBEsol single point, with a search for lower electronic states, in the DFT code, 3 runs (128 to 232 atoms): 18 to 26 s each on one H200.", "RPBE stresses of the perfect crystal, for its lattice, in the DFT code (2 atoms): 7 s on 16 vCPUs (AMD EPYC).", "RPBE single point, with a search for lower electronic states, in the DFT code, 2 runs (128 to 232 atoms): 80 to 258 s each on 16 vCPUs (AMD EPYC, Intel Xeon).", "RPBE single point, with a search for lower electronic states, in the DFT code, 3 runs (128 to 232 atoms): 18 to 26 s each on one H200.", "r²SCAN relaxation, 2 runs (232 atoms): 18 to 28 s each on one H200.", "r²SCAN relaxation, 9 runs (232 atoms): 265 to 3,457 s each on 16 vCPUs (AMD EPYC, AMD EPYC 9R45, Intel Xeon).", "r²SCAN single point, with a search for lower electronic states, in the DFT code, 8 runs (232 atoms): 677 to 2,683 s each on 32 vCPUs (AMD EPYC 9755, Intel Xeon).", "PBEsol single point, with a search for lower electronic states, in the DFT code, 3 runs (232 atoms): 26 to 92 s each on one H100.", "RPBE single point, with a search for lower electronic states, in the DFT code, 3 runs (232 atoms): 30 to 80 s each on one H100."]}